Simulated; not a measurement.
{"material": "P4/nmm ZrS(001) on Pm-3m HfRu(100)", "family": "joints between two conductors", "design": {"substrate": "HfRu", "film": "ZrS", "fit": 1}, "method": "One abrupt interface between two stoichiometric slabs in vacuum, at 0 K, with the film strained to the substrate. Indices are on the axes of each space group's standard setting. Each crystal was relaxed beforehand in r²SCAN+rVV10 in VASP. The learned potential PET-MAD ranked its faces and endings, and with D3 chose the arrangement, and but for magnetic metals and some other magnets set the film's thinning and inner displacements and each slab's far face, which DFT holds as they are. r²SCAN+rVV10 in our DFT code (PAW, 480 eV, dipole correction) relaxed up to 6 Å on each side of the interface, and the same atoms of each slab alone, for up to three pairs of endings. The values are those of the pair with the highest work of separation less the cost of its two cuts, which is the potential's less what the bare slabs gain in DFT.", "check_against_measurements": {"summary": "The works were compared with published values for 30 pairs. The 6 pairs of solid elements, whose values rest on estimated surface energies, were 0.27 J/m² off (root mean square), but the 24 of a metal on a carbide, nitride or boride, mostly measured as liquid drops and then raised by 28% (the median by which the solid metals' calculated surface energies exceed their liquids' measured surface tensions), were 1.3 J/m² too high on average, and their differences hardly beat predicting none (1.15 against 1.26 J/m²). The work functions of 41 faces, nearly all of elements, were 0.31 eV off, and 0.11 eV too low on average. Works between other compounds, and the distance, are unchecked. About a fifth of the library was added after this comparison: most of its magnets, ordered alloys and semimetals, every crystal of over 24 atoms, and those with Pr, Nd or a noble gas.", "properties": {"work of separation": {"bar": "missed, with an error in a change of 1.18 J/m², against a bar of 0.45 and 1.44 for predicting no change", "least_change_taken_as_resolved": "1.45 J/m²"}, "contact potential": {"bar": "missed, with an error in a change of 0.41 eV, against a bar of 0.30 and 0.82 for predicting no change", "least_change_taken_as_resolved": "0.45 eV"}}}, "warnings": ["Nothing tests how far the two crystals would react in time, or whether this interface could be grown. Other faces, endings or oxygen contents can give very different values."], "substrate": {"formula": "HfRu", "space_group": "Pm-3m", "lattice_lengths_A": [3.219, 3.219, 3.219], "face": "(100)", "cells_in_the_ending": 1, "outer_planes_before_relaxing": "Ru, Hf at 1.6 Å", "on_the_relaxed_bare_face": "each element's outermost atom lies at a depth of 0.0 Å for Ru and 1.3 Å for Hf", "bare_work_function_eV": 3.95}, "film": {"formula": "ZrS", "space_group": "P4/nmm", "lattice_lengths_A": [3.592, 3.592, 5.526], "face": "(001)", "cells_in_the_ending": 1, "outer_planes_before_relaxing": "S, Zr at 0.6 Å, Zr at 2.7 Å", "on_the_relaxed_bare_face": "each element's outermost atom lies at a depth of 0.0 Å for S and 0.7 Å for Zr", "note": "The lattice lengths are the unstrained crystal's, and the bare levels the strained film's.", "bare_work_function_eV": 3.42}, "fit": "4 cells of ZrS(001) on 5 of HfRu(100), with [010] along [012], in 51.8 Å² and 88 atoms; the film is strained by +0.2% and +0.2% in the plane and −0.1% along its normal", "values": {"work_of_separation_J_per_m2": 2.41, "shortest_distance_across_A": 2.32, "contact_potential_eV": -0.53}, "standard_errors": {"work_of_separation_J_per_m2": 0.02, "contact_potential_eV": 0.23, "shortest_distance_across_A": 0.09}, "definitions": {"work_of_separation_J_per_m2": "The energy to part the interface into two relaxed slabs, with the film still strained.", "shortest_distance_across_A": "The shortest distance between an atom of the substrate and one of the film.", "contact_potential_eV": "The film's work function less the substrate's, on the bare faces that join.", "standard_errors": "Rough allowances for tied endings, a field in a slab, charge in r²SCAN's bands or a semimetal's gap on the k-mesh. They aren't statistical, and leave out the method's own error."}, "search": ["the learned potential PET-MAD, with D3's dispersion, relaxed 32 placings of 2 pairs of endings, and has a work of separation of 2.56 J/m² for this one", "HfRu ends, before relaxing and in one cell of its face, in Ru, Hf at 1.6 Å", "ZrS ends, before relaxing and in one cell of its face, in S, Zr at 0.6 Å, Zr at 2.7 Å"], "other_endings": ["in the same DFT with HfRu ending in Hf, Ru at 1.6 Å, which ranks 0.05 J/m² behind: contact potential −0.99 eV and work of separation 2.37 J/m², with a bare work function of 4.40 eV for HfRu and S–Hf nearest across (its joined cell's furthest atom, of S, moved 0.33 Å)", "another pair of endings ties with the first, in this ranking or in the potential's alone, so its values could have come first"], "bonding": "shortest distance across 2.32 Å (S–Ru, the film's atom first); contacts within 1.17 times their covalent radii and 0.7 Å of both atoms' shortest: S–Ru 9.6 per nm² at 2.32–2.63 Å, Zr–Ru 9.6 per nm² at 2.74–3.00 Å", "structure": {"cell_A": [[3.219, 6.439, 0.0], [-6.439, 3.219, 0.0], [0.0, 0.0, 40.96]], "symbols": "Hf Ru Hf Ru Hf Ru Hf Ru Hf Ru Hf Ru Hf Ru Hf Ru Hf Ru Hf Ru Hf Ru Hf Ru Hf Ru Hf Ru Hf Ru Hf Ru Hf Ru Hf Ru Hf Ru Hf Ru S Zr Zr S S Zr Zr S S Zr Zr S S Zr Zr S S Zr Zr S S Zr Zr S S Zr Zr S S Zr Zr S S Zr Zr S S Zr Zr S S Zr Zr S S Zr Zr S", "substrate_atoms": 40, "positions_from_the_learned_potential_A": [[-3.22, 3.22, 6.67], [-1.61, 4.83, 8.21], [-3.22, 3.22, 9.9], [-1.61, 4.83, 11.5], [-3.22, 3.22, 13.13], [-1.61, 4.83, 14.71], [-3.25, 3.21, 16.37], [-1.65, 4.81, 17.85], [-3.22, 6.44, 6.67], [-1.61, 8.05, 8.21], [-3.22, 6.44, 9.9], [-1.61, 8.05, 11.5], [-3.22, 6.44, 13.14], [-1.62, 8.05, 14.71], [-3.23, 6.44, 16.38], [-1.61, 7.93, 17.89], [-6.44, 3.22, 6.67], [-4.83, 4.83, 8.21], [-6.44, 3.22, 9.9], [-4.83, 4.83, 11.5], [3.22, 6.44, 13.15], [-4.84, 4.83, 14.71], [-0.02, 0.02, 16.45], [-4.81, 4.84, 17.86], [0.0, 3.22, 6.67], [1.61, 4.83, 8.21], [0.0, 3.22, 9.9], [1.61, 4.83, 11.5], [-0.0, 3.22, 13.14], [1.61, 4.83, 14.71], [0.01, 3.23, 16.4], [1.66, 4.82, 17.88], [0.0, 6.44, 6.67], [-1.61, 1.61, 8.21], [0.0, 6.44, 9.9], [-1.61, 1.61, 11.5], [0.0, 6.44, 13.14], [-1.61, 1.61, 14.7], [0.03, 6.46, 16.41], [-1.65, 1.76, 17.82], [0.06, 4.48, 34.29], [-0.75, 6.89, 33.57], [0.07, 4.48, 31.62], [-0.74, 6.9, 30.92], [0.07, 4.49, 28.61], [-0.74, 6.91, 27.99], [0.07, 4.49, 25.92], [-0.74, 6.91, 25.31], [0.06, 4.48, 22.96], [-0.68, 6.9, 22.45], [0.06, 4.46, 20.27], [-0.65, 6.9, 19.86], [-1.55, 1.26, 34.29], [-2.36, 3.67, 33.57], [-1.54, 1.26, 31.62], [-2.35, 3.68, 30.92], [-1.54, 1.27, 28.61], [-2.35, 3.69, 27.99], [-1.54, 1.27, 25.92], [-2.35, 3.69, 25.31], [-1.59, 1.31, 23.16], [-2.3, 3.64, 22.33], [-1.48, 1.12, 20.51], [-2.23, 3.45, 19.68], [-3.16, 6.09, 34.29], [2.47, 5.28, 33.57], [-3.15, 6.09, 31.62], [2.48, 5.29, 30.92], [-3.15, 6.1, 28.61], [2.48, 5.3, 27.99], [-3.15, 6.1, 25.92], [2.48, 5.3, 25.31], [-3.15, 6.08, 22.69], [2.46, 5.38, 22.59], [-3.09, 6.01, 19.9], [2.57, 5.22, 20.01], [-4.77, 2.87, 34.29], [0.86, 2.06, 33.57], [-4.76, 2.87, 31.62], [0.87, 2.07, 30.92], [-4.76, 2.88, 28.61], [0.87, 2.08, 27.99], [-4.76, 2.88, 25.92], [0.87, 2.08, 25.31], [-4.72, 2.86, 22.97], [0.8, 2.01, 22.59], [-4.65, 2.91, 20.28], [0.86, 2.05, 20.01]], "relaxed_positions_A": [[-3.22, 3.22, 6.67], [-1.61, 4.83, 8.21], [-3.22, 3.22, 9.9], [-1.61, 4.83, 11.5], [-3.22, 3.22, 13.14], [-1.6, 4.83, 14.7], [-3.26, 3.21, 16.36], [-1.65, 4.79, 17.84], [-3.22, 6.44, 6.67], [-1.61, 8.05, 8.21], [-3.22, 6.44, 9.9], [-1.61, 8.05, 11.5], [-3.22, 6.44, 13.13], [-1.61, 8.05, 14.7], [-3.21, 6.43, 16.35], [-1.58, 7.89, 17.83], [-6.44, 3.22, 6.67], [-4.83, 4.83, 8.21], [-6.44, 3.22, 9.9], [-4.83, 4.83, 11.5], [3.22, 6.44, 13.15], [-4.84, 4.83, 14.7], [0.01, 0.02, 16.43], [-4.81, 4.86, 17.8], [0.0, 3.22, 6.67], [1.61, 4.83, 8.21], [0.0, 3.22, 9.9], [1.61, 4.83, 11.5], [0.0, 3.22, 13.14], [1.62, 4.83, 14.7], [0.02, 3.24, 16.37], [1.7, 4.8, 17.81], [0.0, 6.44, 6.67], [-1.61, 1.61, 8.21], [0.0, 6.44, 9.9], [-1.61, 1.61, 11.5], [0.0, 6.44, 13.15], [-1.6, 1.61, 14.69], [0.05, 6.44, 16.4], [-1.64, 1.76, 17.77], [0.03, 4.43, 34.22], [-0.78, 6.85, 33.51], [0.04, 4.44, 31.56], [-0.77, 6.85, 30.86], [0.04, 4.45, 28.54], [-0.77, 6.86, 27.93], [0.04, 4.45, 25.86], [-0.77, 6.86, 25.24], [0.04, 4.42, 22.92], [-0.74, 6.84, 22.46], [0.02, 4.52, 20.27], [-0.71, 6.95, 19.81], [-1.58, 1.22, 34.22], [-2.39, 3.63, 33.51], [-1.57, 1.22, 31.56], [-2.38, 3.63, 30.86], [-1.57, 1.23, 28.54], [-2.38, 3.64, 27.93], [-1.57, 1.23, 25.86], [-2.38, 3.64, 25.24], [-1.61, 1.28, 23.05], [-2.38, 3.65, 22.38], [-1.51, 1.07, 20.43], [-2.28, 3.45, 19.68], [-3.19, 6.04, 34.22], [2.44, 5.24, 33.51], [-3.18, 6.05, 31.56], [2.45, 5.24, 30.86], [-3.18, 6.06, 28.54], [2.45, 5.25, 27.93], [-3.18, 6.06, 25.86], [2.45, 5.25, 25.24], [-3.19, 6.07, 22.78], [2.46, 5.32, 22.57], [-3.12, 5.98, 20.05], [2.55, 5.2, 19.95], [-4.8, 2.83, 34.22], [0.83, 2.02, 33.51], [-4.79, 2.83, 31.56], [0.84, 2.03, 30.86], [-4.79, 2.84, 28.54], [0.84, 2.03, 27.93], [-4.79, 2.84, 25.86], [0.84, 2.03, 25.24], [-4.74, 2.81, 22.96], [0.81, 1.95, 22.54], [-4.71, 2.95, 20.33], [0.8, 2.09, 19.92]], "largest_force_eV_per_A": 0.057}, "run_times": ["structure search with the learned potential PET-MAD and D3 (88 atoms): 112 s on 16 vCPUs (Intel Xeon).", "r²SCAN+rVV10 relaxation of a slab in our DFT code, 5 runs (40 to 88 atoms): 22 to 325 s each on 16 vCPUs (AMD EPYC).", "r²SCAN+rVV10 single point of a slab in our DFT code, 5 runs (40 to 88 atoms): 23 to 300 s each on 16 vCPUs (AMD EPYC)."]}